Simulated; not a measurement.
{"formula": "BaCe(CO3)2F", "space_group": "R-3m", "property": "electronic permittivity and Born charges", "method": {"name": "HSE06 perturbation theory, with the ions held, on the structure from r²SCAN+U (U = 1 eV on Ce), in its magnetic order", "program": "dft", "known_error": "In our tests of HSE06 on 15 magnetic insulators, beside four in which it gave no value or didn't finish, the electronic permittivity was typically 6% from the measured one, and no crystal's mean error was much over 10%, except in two compounds of Eu, whose values were 20 and 51% too high."}, "notes": ["The indices and the reflectance, at normal incidence, hold well below the gap and above the vibrations, and the polarisability is by Clausius and Mossotti's relation. A single permittivity is a mean over directions, and the single index and the reflectance follow from the mean electronic permittivity. The principal indices are listed lowest first, and the birefringence is their spread.", "Tensors have x along a and y in the plane of a and b, and a Born tensor is that of the atom at its site's listed position, with a row for each direction of the field. An element's sites are numbered in the structure's order.", "The structure's stability wasn't tested in HSE06.", "The remaining notes are on the crystal's structure and ground state.", "In our tests on UO₂, CeO₂ and CeF₃, the gap in r²SCAN+U was about 1 to 3 eV too narrow (against the measured gaps in Chen and Kaltsoyannis, J. Phys. Chem. C 126, 11426, 2022; Lukens et al., Chemical Science, 2023; and Itoh et al., Journal of Luminescence, 2009).", "r²SCAN+U can choose the wrong magnetic order, or give one to a crystal that really has none."], "caution": "The crystal's structure or ground state is in some doubt; see the notes after the results.", "structure": {"cell": {"a": 5.078, "c": 38.152}, "sites": [["Ba", "3a", 0, 0, 0], ["Ba", "3b", 0, 0, 0.5], ["Ce", "6c", 0, 0, 0.2449], ["C", "6c", 0, 0, 0.1075], ["C", "6c", 0, 0, 0.3734], ["O", "18h", 0.1459, 0.8541, 0.3727], ["O", "18h", 0.1457, 0.8543, 0.1066], ["F", "6c", 0, 0, 0.1837]], "relaxed_in": "r²SCAN+U (U = 1 eV on Ce)", "starting_structure": "a measured one from the Crystallography Open Database"}, "values": {"electronic_permittivity": 3.06, "refractive_index": 1.75, "principal_refractive_indices": [1.609, 1.817, 1.817], "birefringence": 0.208, "reflectance_below_the_gap": 0.074, "electronic_polarisability_Å3_per_formula_unit": 13.8, "electronic_permittivity_tensor": [[3.3, 0, 0], [0, 3.3, 0], [0, 0, 2.59]], "born_charges_e": [{"site": "Ba1", "mean": 2.72, "tensor": [[2.76, 0, 0], [0, 2.76, 0], [0, 0, 2.64]]}, {"site": "Ba2", "mean": 2.85, "tensor": [[2.8, 0, 0], [0, 2.8, 0], [0, 0, 2.96]]}, {"site": "Ce", "mean": 4.68, "tensor": [[5.02, 0, 0], [0, 5.02, 0], [0, 0, 3.98]]}, {"site": "C1", "mean": 2.21, "tensor": [[3.12, 0, 0], [0, 3.12, 0], [0, 0, 0.39]]}, {"site": "C2", "mean": 2.5, "tensor": [[3.59, 0, 0], [0, 3.59, 0], [0, 0, 0.31]]}, {"site": "O1", "mean": -1.86, "tensor": [[-2.61, 0.64, -0.3], [0.64, -1.87, 0.17], [-0.2, 0.11, -1.09]]}, {"site": "O2", "mean": -1.67, "tensor": [[-2.17, 0.13, -0.02], [0.13, -2.03, 0.01], [-0.06, 0.03, -0.81]]}, {"site": "F", "mean": -1.57, "tensor": [[-1.47, 0, 0], [0, -1.47, 0], [0, 0, -1.77]]}]}, "measured": ["Measured: refractive index 1.61 (huanghoite, at 589 nm, along c, natural mineral, Ce about half of the rare earths).", "Measured: refractive index 1.603 (huanghoite, at 589 nm, along c).", "Measured: refractive index 1.588 (huanghoite, at 589 nm, along c, natural mineral, mixed rare earths)."], "ground_state": {"method": "r²SCAN+U", "program": "dft", "energy_above_hull_meV_per_atom": 2, "magnetic_order": "ferromagnetic", "kind_of_order_is_decided_in_this_method": false}, "notes_on_the_results": {"notes": ["The remaining notes are on the crystal's structure and ground state.", "The magnetic order is undecided, since the lowest states are too close to rank with confidence."]}, "run_times": {"this_property": ["HSE06 single point (22 atoms, 16 k-points, spin-polarised): 76 s on 16 vCPUs (AMD EPYC).", "HSE06 DFPT permittivity and Born charges with their ground state (22 atoms, 16 k-points, spin-polarised): 15 min on 32 vCPUs (AMD EPYC).", "Together these used 8.2 vCPU-hours."]}}